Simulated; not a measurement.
{"formula": "CaCuVTe3", "space_group": "P2_1/m", "property": "phonon spectrum", "method": {"name": "harmonic phonons by finite displacements in r²SCAN+rVV10", "program": "The DFT code for the forces and phonopy 4.13 for the interpolation, with our own scripts for the force constants and sums", "known_error": "In our tests on crystals that r²SCAN makes magnetic metals, the highest optical frequency at Γ, without any longitudinal shift, was typically 4% from the measured one and at worst 19% (12 crystals), but it gave a stable ferromagnet (hcp Co) a large imaginary mode in two programs."}, "notes": ["The force constants are from frozen waves at 8 distinct wavevectors, on a superlattice that is at least 8 Å across. The softest waves were calculated again with more k-points.", "The electrons are smeared by 0.15 eV, which weakens any anomaly that comes from the Fermi surface.", "On a superlattice under 10 Å across the displacements may be off by 5% or more, since it has few of the long waves on which they rest.", "The sums over the modes are given whether or not the crystal survives to each temperature, and leave out anharmonicity, thermal expansion, the electrons' part and the spins' part.", "The k-points can move a metal's low modes far: in our tests a denser mesh raised one by half in one metal, and made a large imaginary one real in another.", "An instability that the Fermi surface causes between the calculated wavevectors could be missed, as could a weak one to a uniform strain.", "The Debye temperature is that of a Debye spectrum with the same mean frequency, and can lie far from the usual one, which rests on the sound waves.", "The dispersion's lines are in the reciprocal axes of the conventional cell, and run from Γ up to the wave that doubles the primitive cell. A point with * is interpolated, which is least sure for the lowest branches, and can make a real mode imaginary. On a superlattice under 10 Å across, a low mode with * can be off by half or more, as one was in our test of HfVGe.", "Wavevectors q are in the reciprocal axes of the conventional cell.", "The values leave out spin–orbit coupling.", "The remaining notes are on the crystal's structure and ground state.", "r²SCAN+rVV10 can give a metal moments that are too large, or that the real one lacks, and can choose the wrong order."], "structure": {"cell": {"a": 8.059, "b": 4.083, "c": 9.47, "beta": 104.55}, "sites": [["Ca", "2e", 0.2051, 0.25, 0.2582], ["Cu", "2e", 0.0762, 0.25, 0.5825], ["V", "2e", 0.6807, 0.25, 0.1701], ["Te", "2e", 0.0967, 0.25, 0.8603], ["Te", "2e", 0.564, 0.25, 0.86], ["Te", "2e", 0.7399, 0.25, 0.4691]], "relaxed_in": "r²SCAN+rVV10", "starting_structure": "a calculated one from the Open Quantum Materials Database"}, "values": {"has_imaginary_modes": false, "highest_frequency_cm-1": 213, "optical_frequencies_at_gamma_cm-1": [31, 38, 48, 51, 66, 67, 68, 83, 101, 103, 107, 108, 118, 122, 128, 132, 136, 141, 144, 144, 146, 154, 157, 162, 162, 166, 169, 185, 185, 188, 195, 206, 208], "frequencies_at_zone_boundary_cm-1": {"q = (1/2, 0, 0)": [13, 25, 36, 44, 51, 60, 61, 64, 74, 75, 88, 90, 91, 95, 101, 114, 114, 126, 128, 133, 137, 141, 146, 149, 156, 158, 164, 165, 166, 171, 180, 182, 195, 201, 203, 208], "q = (1/2, 0, 1/2)": [18, 22, 40, 49, 51, 61, 65, 68, 68, 75, 88, 91, 91, 101, 103, 106, 109, 124, 128, 134, 137, 144, 148, 150, 154, 157, 164, 165, 165, 171, 180, 182, 192, 192, 211, 213], "q = (0, 0, 1/2)": [25, 26, 27, 29, 46, 50, 53, 54, 64, 68, 85, 88, 104, 108, 108, 118, 122, 126, 129, 137, 140, 143, 144, 150, 154, 158, 160, 162, 163, 170, 185, 186, 197, 199, 202, 206], "q = (0, 1/2, 1/2)": [51, 51, 61, 61, 65, 65, 68, 68, 84, 84, 89, 89, 100, 100, 108, 108, 113, 113, 135, 135, 140, 140, 151, 151, 157, 157, 163, 163, 172, 172, 193, 193, 198, 198, 209, 209], "q = (1/2, 1/2, 1/2)": [52, 52, 60, 60, 69, 69, 71, 71, 89, 89, 94, 94, 98, 98, 103, 103, 114, 114, 127, 127, 142, 142, 154, 154, 156, 156, 163, 163, 179, 179, 188, 188, 196, 196, 200, 200], "q = (1/2, 1/2, 0)": [53, 53, 60, 60, 67, 67, 71, 71, 89, 89, 95, 95, 98, 98, 106, 106, 114, 114, 128, 128, 140, 140, 154, 154, 159, 159, 163, 163, 177, 177, 188, 188, 196, 196, 201, 201], "q = (0, 1/2, 0)": [55, 55, 58, 58, 64, 64, 66, 66, 85, 85, 88, 88, 100, 100, 106, 106, 116, 116, 133, 133, 142, 142, 151, 151, 158, 158, 163, 163, 177, 177, 192, 192, 197, 197, 204, 204]}, "dispersion_cm-1": {"(ζ, 0, 0)": {"ζ = 0": [0, 0, 0, 31, 38, 48, 51, 66, 67, 68, 83, 101, 103, 107, 108, 118, 122, 128, 132, 136, 141, 144, 144, 146, 153, 157, 162, 162, 166, 169, 185, 185, 188, 195, 206, 208], "ζ = 1/4*": [16, 18, 27, 36, 41, 55, 60, 65, 65, 73, 83, 99, 99, 100, 103, 116, 117, 128, 130, 136, 137, 144, 144, 148, 157, 158, 159, 163, 165, 171, 182, 184, 191, 198, 204, 208], "ζ = 1/2": [13, 25, 36, 44, 51, 60, 61, 64, 74, 75, 88, 90, 91, 95, 101, 114, 114, 126, 128, 133, 137, 141, 146, 149, 156, 158, 164, 165, 166, 171, 180, 182, 195, 201, 203, 208]}, "(0, ζ, 0)": {"ζ = 0": [0, 0, 0, 31, 38, 48, 51, 66, 67, 68, 83, 101, 103, 107, 108, 118, 122, 128, 132, 136, 141, 144, 144, 146, 153, 157, 162, 162, 166, 169, 185, 185, 188, 195, 206, 208], "ζ = 1/4*": [36, 37, 50, 58, 62, 69, 71, 74, 75, 83, 85, 93, 94, 100, 103, 106, 116, 119, 127, 132, 137, 142, 151, 153, 158, 159, 161, 165, 178, 179, 181, 190, 193, 194, 201, 202], "ζ = 1/2": [55, 55, 58, 58, 64, 64, 66, 66, 85, 85, 88, 88, 100, 100, 106, 106, 116, 116, 133, 133, 142, 142, 151, 151, 158, 158, 163, 163, 177, 177, 192, 192, 197, 197, 204, 204]}, "(0, 0, ζ)": {"ζ = 0": [0, 0, 0, 31, 38, 48, 51, 66, 67, 68, 83, 101, 103, 107, 108, 118, 122, 128, 132, 136, 141, 144, 144, 146, 153, 157, 162, 162, 166, 169, 185, 185, 188, 195, 206, 208], "ζ = 1/4*": [15, 15, 30, 30, 36, 47, 52, 65, 65, 69, 79, 99, 102, 107, 108, 118, 121, 129, 130, 136, 140, 142, 146, 149, 154, 158, 160, 162, 165, 170, 185, 185, 192, 196, 204, 207], "ζ = 1/2": [25, 26, 27, 29, 46, 50, 53, 54, 64, 68, 85, 88, 104, 108, 108, 118, 122, 126, 129, 137, 140, 143, 144, 150, 154, 158, 160, 162, 163, 170, 185, 186, 197, 199, 202, 206]}}, "density_of_states": {"bin_width_cm-1": 20, "percent_of_modes": [0, 4, 9, 12, 12, 11, 10, 14, 12, 12, 5]}, "mean_frequency_cm-1": 123, "mean_frequency_by_element_cm-1": {"Ca": 142, "Cu": 116, "V": 166, "Te": 104}, "debye_temperature_of_the_mean_frequency_K": 235, "widest_gap_cm-1": 0, "zero_point_energy_meV_per_atom": 22.8, "vibrational_free_energy_meV_per_atom": {"50 K": 22, "100 K": 16, "200 K": -10, "298 K": -47, "600 K": -206, "1000 K": -476}, "vibrational_entropy_J_per_K_mol_atoms": {"50 K": 6.3, "100 K": 16.8, "200 K": 31.7, "298 K": 41.1, "600 K": 58.3, "1000 K": 70.9}, "isochoric_heat_capacity_J_per_K_mol_atoms": {"50 K": 10.8, "100 K": 19.0, "200 K": 23.2, "298 K": 24.1, "600 K": 24.7, "1000 K": 24.9}, "isochoric_specific_heat_at_298_K_J_per_g_K": 0.269, "mean_on_site_force_constant_N_per_m": {"Ca": 51, "Cu": 58, "V": 91, "Te": 96}, "rms_displacement_along_one_axis_at_298_K_Å": {"Ca": 0.126, "Cu": 0.146, "V": 0.112, "Te": 0.109}, "rms_displacement_along_one_axis_at_0_K_Å": {"Ca": 0.058, "Cu": 0.055, "V": 0.05, "Te": 0.04}, "rms_displacement_by_axis_at_298_K_Å": {"Ca": {"a": 0.127, "b": 0.103, "c": 0.14}, "Cu": {"a": 0.148, "b": 0.155, "c": 0.136}, "V": {"a": 0.103, "b": 0.119, "c": 0.113}, "Te": {"a": 0.112, "b": 0.107, "c": 0.107}}}, "ground_state": {"method": "r²SCAN+rVV10", "program": "dft", "energy_above_hull_meV_per_atom": 82, "magnetic_order": "ferromagnetic"}, "notes_on_the_results": {"notes": ["The zone's boundary is listed only where a wave doubles the cell. The softest mode there has 50% of its kinetic energy on Te and 44% on Cu, and moves the atoms mostly along b. Cu moves furthest.", "The spectrum has no gap wider than 6 cm⁻¹.", "The forces are those of its calculated ferromagnetic order at 0 K."]}, "run_times": {"this_property": ["r²SCAN+rVV10 single point, 134 runs (spin-polarised): from 40 s (12 atoms, 240 k-points) to 7.5 min (24 atoms, 240 k-points) on 16 vCPUs, summing to 7.6 h.", "phonopy, phonon spectrum and thermal properties from given force constants (12 atoms): 2 s on 4 vCPUs (Intel Xeon).", "phonopy, phonon density of states from given force constants (12 atoms): 2 s on 4 vCPUs (Intel Xeon).", "phonopy, phonon dispersion from given force constants (12 atoms): 2 s on 4 vCPUs (Intel Xeon).", "Together these used 122 vCPU-hours."]}}